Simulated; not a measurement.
{"formula": "SrLaPdGe2", "space_group": "C2/m", "property": "Bader charges", "method": {"name": "r²SCAN, with Bader's analysis of the density", "program": "our DFT code", "known_error": "In our tests on over 100 crystals, our DFT code's and VASP's mean charges of an element differed by 0.01 e in the median, and by about 0.3 e at most, in perchlorates, where our DFT code's match a calculation with all the electrons."}, "notes": ["Sites are numbered by element in the order of the structure's list, and are given only where an element's atoms differ by 0.05 e or more.", "A Bader charge is not an oxidation state: in a salt it's usually smaller, and in an alloy it also counts how the atoms share the space.", "Our own script averages the atoms' charges, and gives any maximum of the density on a bond between two like atoms of a non-metal or metalloid to those atoms.", "Electrons between the atoms, as in an electride, count as an atom's unless the density has a maximum there."], "caution": "The crystal's structure or ground state is in some doubt; see the notes after the results.", "values": {"mean_charges_e": {"Sr": 1.32, "La": 1.56, "Pd": -0.93, "Ge": -0.98}, "charges_of_unlike_sites_e": {"Ge1": -0.7, "Ge2": -1.26}, "mean_basin_volumes_Å3": {"Sr": 20.1, "La": 23.4, "Pd": 24.8, "Ge": 28.2}}, "structure": {"cell": {"a": 11.154, "b": 4.499, "c": 11.496, "beta": 120.18}, "sites": [["Sr", "4i", 0.1985, 0, 0.1035], ["La", "4i", 0.0543, 0, 0.3479], ["Pd", "4i", 0.2475, 0, 0.675], ["Ge", "4i", 0.3728, 0, 0.426], ["Ge", "4i", 0.501, 0, 0.1158]], "relaxed_in": "r²SCAN", "starting_structure": "a calculated one from the Open Quantum Materials Database"}, "ground_state": {"method": "r²SCAN", "program": "our DFT code", "energy_above_hull_meV_per_atom": 20, "magnetic_order": "none"}, "notes_on_the_results": {"notes": ["The remaining notes are on the crystal's structure and ground state.", "The crystal's relaxation moved far from the starting structure."]}, "run_times": {"this_property": ["Our DFT code, r²SCAN single point with Bader charges (10 atoms, 450 k-points): 21 s on 16 vCPUs (AMD EPYC)."]}}